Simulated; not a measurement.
{"material": "amorphous Ti₀.₈Sr₀.₂O₁.₈ on 4H-SiC", "family": "amorphous insulators on GaN and silicon carbide", "design": {"channel": "4H-SiC", "host": "Ti", "guest": "Sr", "share": 0.2, "nitrogen": 0}, "what": "one cell of amorphous Ti₀.₈Sr₀.₂O₁.₈", "formula": "Sr7Ti28O63", "method": "Quenched from the melt with the learned potential PET-MAD, which also gave the vibrations, and relaxed with its cell in r²SCAN (our DFT code). The gap with vibrations is from one snapshot, so its difference from the gap at rest is noisy. A gap is at Γ. It passes over one filled level for every 20 anions, and up to as many empty ones that are spread over fewer than ten atoms. Our DFT code is version 0.2.0, and VASP is version 6.6.1, in our patched build r10. PET-MAD gives forces in two ways, as the gradient of its energy and by a quicker direct prediction, which needn't agree with it. This cell was quenched with the gradient, and the glasses in the method's own check against measurements with the direct forces. The optical permittivity is from r²SCAN in VASP.", "check_against_measurements": {"summary": "Barriers for holes were compared with 18 photoemission values from three groups, mostly of simple oxides on GaN. A change of insulator within one group's values was 0.63 eV off, against 1.03 eV for predicting no change, but among the metal oxides alone it was hardly better than predicting no change. Barriers for electrons failed the same check (1.6 eV off, no better than no change), and oxynitrides, the interface's own dipole and the other properties are unchecked.", "properties": {"barrier for holes": {"bar": "missed, with an error in a change of 0.63 eV, where 0.5 was allowed and predicting no change gives 1.03", "least_change_taken_as_resolved": "0.65 eV"}}, "failed": {"barrier for electrons": "an error in a change of 1.63 eV, against a bar of 0.50 and 1.60 for predicting no change"}}, "known_limit": "Against 12 measured cases on GaN and SiC, ten of this method's conduction edges were within about 0.8 eV, as often high as low. MgO's was about 3 eV too low, and that of an oxide of Al and Ti 1.5 eV too high. So a change in the barrier for electrons between insulators was no better than predicting none.", "caveats": ["By our own rule, a cell is partly crystallised if its cations' strongest Bragg peak is over half a perfect crystal's. Glassy ones have 0.15 to 0.4 of it, and some lie between.", "The hybrid's gaps of these glasses can miss those of real films by about 2 eV either way. Silica's is 9.9 eV against a measured 8.9 (Afanas'ev and Stesmans, 2000), and MgO's barriers on GaN are 2.3 eV for holes and 0.1 for electrons, against a measured 1.2 and 2.8 (Supardan and colleagues, 2019)."], "quench_ps": 14.7, "partly_crystallised": false, "density_g_cm3": 3.272, "optical_permittivity_zz": 3.812, "gap_ev": {"r2scan": 3.466, "hse06": 4.644, "dielectric_dependent_pbe0": 5.534, "dielectric_dependent_pbe0_with_vibrations": 5.24}, "cations": {"Sr": {"anions_around": 7.143, "median_bond_angstrom": 2.607}, "Ti": {"anions_around": 4.857, "median_bond_angstrom": 1.879}}, "largest_force_left_ev_angstrom": 0.06, "structure_from_learned_potential": {"lattice_angstrom": [[11.472, 0.0, 0.0], [0.0, 11.472, 0.0], [0.0, 0.0, 11.472]], "sites_fractional": [["O", 0.6101, 0.205, 0.9538], ["O", 0.8069, 0.741, 0.0246], ["O", 0.8423, 0.2094, 0.0334], ["O", 0.7386, 0.455, 0.351], ["Sr", 0.787, 0.3965, 0.1283], ["Ti", 0.7026, 0.4424, 0.7708], ["O", 0.1956, 0.0692, 0.8505], ["Ti", 0.9321, 0.2801, 0.6571], ["Ti", 0.8708, 0.7352, 0.5408], ["O", 0.5058, 0.1454, 0.7195], ["O", 0.0705, 0.4235, 0.43], ["Ti", 0.185, 0.083, 0.6964], ["O", 0.821, 0.3351, 0.7559], ["O", 0.9412, 0.1524, 0.5319], ["O", 0.6115, 0.6108, 0.7817], ["Sr", 0.9891, 0.0876, 0.9376], ["O", 0.9528, 0.4981, 0.2261], ["O", 0.9383, 0.6978, 0.666], ["Ti", 0.8486, 0.2071, 0.4151], ["Ti", 0.0915, 0.5419, 0.1512], ["O", 0.3402, 0.2779, 0.8939], ["O", 0.5657, 0.3705, 0.7989], ["Ti", 0.2791, 0.1553, 0.9749], ["O", 0.503, 0.0708, 0.3242], ["Ti", 0.4934, 0.2277, 0.8518], ["Ti", 0.3578, 0.3619, 0.139], ["Ti", 0.2738, 0.7403, 0.8494], ["O", 0.0505, 0.3764, 0.6503], ["Sr", 0.9877, 0.7336, 0.8788], ["O", 0.1818, 0.7934, 0.9745], ["O", 0.3471, 0.2067, 0.1262], ["O", 0.5824, 0.6619, 0.0204], ["O", 0.71, 0.7321, 0.5711], ["Sr", 0.1315, 0.2045, 0.2524], ["Ti", 0.3832, 0.4272, 0.4088], ["Ti", 0.7066, 0.6615, 0.9248], ["Ti", 0.6558, 0.1049, 0.286], ["O", 0.4585, 0.8343, 0.3694], ["Ti", 0.9206, 0.4603, 0.3814], ["O", 0.9091, 0.5992, 0.4547], ["O", 0.9169, 0.9267, 0.7818], ["Ti", 0.4416, 0.5937, 0.0095], ["Ti", 0.7477, 0.9454, 0.8007], ["Ti", 0.1747, 0.3503, 0.5376], ["Ti", 0.1435, 0.9123, 0.4623], ["O", 0.7412, 0.7789, 0.8083], ["O", 0.2796, 0.009, 0.4074], ["O", 0.136, 0.6901, 0.2085], ["O", 0.4231, 0.07, 0.9123], ["O", 0.7662, 0.515, 0.9143], ["O", 0.95, 0.9285, 0.07], ["O", 0.6811, 0.4701, 0.6141], ["O", 0.3844, 0.8473, 0.8232], ["O", 0.777, 0.0656, 0.6956], ["O", 0.4532, 0.4415, 0.0377], ["Ti", 0.9131, 0.9291, 0.3715], ["Sr", 0.4397, 0.5052, 0.6937], ["O", 0.4703, 0.7104, 0.6119], ["O", 0.6641, 0.2199, 0.1852], ["Ti", 0.6772, 0.3869, 0.4748], ["O", 0.0552, 0.5665, 0.0109], ["O", 0.2746, 0.3014, 0.409], ["O", 0.2246, 0.216, 0.6198], ["O", 0.8611, 0.9123, 0.53], ["O", 0.1723, 0.7094, 0.744], ["O", 0.3808, 0.5901, 0.4071], ["O", 0.6971, 0.0022, 0.1625], ["O", 0.5033, 0.3778, 0.498], ["O", 0.0545, 0.0018, 0.3498], ["O", 0.2721, 0.4652, 0.5678], ["O", 0.0974, 0.9743, 0.6026], ["O", 0.3526, 0.675, 0.1097], ["O", 0.846, 0.3483, 0.5141], ["O", 0.6797, 0.2238, 0.4239], ["O", 0.2103, 0.4218, 0.1636], ["O", 0.923, 0.2806, 0.3028], ["Ti", 0.6134, 0.7465, 0.6889], ["Ti", 0.9212, 0.0195, 0.649], ["O", 0.4421, 0.396, 0.2681], ["O", 0.8462, 0.8374, 0.2655], ["O", 0.248, 0.7853, 0.4898], ["O", 0.2978, 0.9135, 0.1819], ["Ti", 0.7129, 0.1315, 0.0446], ["O", 0.0078, 0.1479, 0.731], ["Ti", 0.3954, 0.7311, 0.4712], ["Ti", 0.8166, 0.8797, 0.1096], ["Ti", 0.442, 0.988, 0.775], ["Sr", 0.1136, 0.6233, 0.5566], ["O", 0.5891, 0.9129, 0.7319], ["O", 0.3639, 0.6054, 0.871], ["O", 0.3292, 0.0119, 0.6618], ["O", 0.7483, 0.9918, 0.9488], ["Sr", 0.4201, 0.1582, 0.5206], ["O", 0.1422, 0.1725, 0.0465], ["O", 0.8084, 0.0594, 0.3498], ["Ti", 0.3871, 0.9597, 0.3058], ["Ti", 0.2341, 0.7775, 0.1242], ["O", 0.0209, 0.8061, 0.4459]]}, "structure_after_r2scan": {"lattice_angstrom": [[11.419, 0.17, 0.149], [0.17, 11.388, -0.174], [0.149, -0.174, 11.567]], "sites_fractional": [["O", 0.6058, 0.2147, 0.9595], ["O", 0.8012, 0.7379, 0.0241], ["O", 0.8389, 0.2158, 0.034], ["O", 0.7395, 0.4519, 0.3522], ["Sr", 0.7789, 0.4075, 0.1288], ["Ti", 0.6898, 0.4444, 0.7739], ["O", 0.2011, 0.088, 0.8488], ["Ti", 0.9297, 0.2828, 0.6558], ["Ti", 0.8722, 0.7381, 0.5409], ["O", 0.4888, 0.1546, 0.7347], ["O", 0.0733, 0.4223, 0.4308], ["Ti", 0.1865, 0.0879, 0.6969], ["O", 0.8116, 0.3376, 0.7539], ["O", 0.9473, 0.1522, 0.532], ["O", 0.6095, 0.6165, 0.7785], ["Sr", 0.99, 0.0894, 0.937], ["O", 0.9524, 0.4938, 0.2258], ["O", 0.9394, 0.7021, 0.6641], ["Ti", 0.8562, 0.2033, 0.4153], ["Ti", 0.0841, 0.5444, 0.1428], ["O", 0.3371, 0.2853, 0.9434], ["O", 0.5495, 0.3784, 0.804], ["Ti", 0.2815, 0.1407, 0.9966], ["O", 0.5107, 0.0649, 0.3266], ["Ti", 0.4855, 0.2402, 0.8674], ["Ti", 0.353, 0.3568, 0.1179], ["Ti", 0.2768, 0.7386, 0.8463], ["O", 0.046, 0.3788, 0.6504], ["Sr", 0.9869, 0.7388, 0.8792], ["O", 0.1839, 0.7941, 0.973], ["O", 0.3383, 0.1993, 0.1432], ["O", 0.5691, 0.6836, 0.0128], ["O", 0.711, 0.7369, 0.5733], ["Sr", 0.1443, 0.1878, 0.2646], ["Ti", 0.3826, 0.4175, 0.4009], ["Ti", 0.6983, 0.6685, 0.9226], ["Ti", 0.6619, 0.1056, 0.288], ["O", 0.4646, 0.826, 0.3595], ["Ti", 0.9235, 0.4566, 0.3804], ["O", 0.9097, 0.6001, 0.4527], ["O", 0.9157, 0.9302, 0.7775], ["Ti", 0.4415, 0.5933, 0.0042], ["Ti", 0.7466, 0.9529, 0.798], ["Ti", 0.1753, 0.3492, 0.5386], ["Ti", 0.1507, 0.9102, 0.4623], ["O", 0.7367, 0.7854, 0.81], ["O", 0.2871, 0.0071, 0.4091], ["O", 0.1264, 0.6941, 0.2011], ["O", 0.4221, 0.066, 0.926], ["O", 0.7486, 0.5148, 0.9166], ["O", 0.9503, 0.9168, 0.0497], ["O", 0.6663, 0.4656, 0.6158], ["O", 0.3868, 0.8462, 0.8212], ["O", 0.7749, 0.071, 0.6926], ["O", 0.469, 0.4456, 0.0415], ["Ti", 0.9231, 0.9226, 0.3696], ["Sr", 0.4439, 0.5118, 0.6747], ["O", 0.4734, 0.7185, 0.6084], ["O", 0.6616, 0.2226, 0.1909], ["Ti", 0.6771, 0.3844, 0.4742], ["O", 0.0409, 0.5671, 0.0068], ["O", 0.2771, 0.2915, 0.4123], ["O", 0.2288, 0.2189, 0.6241], ["O", 0.8634, 0.9144, 0.5272], ["O", 0.176, 0.7097, 0.7418], ["O", 0.3913, 0.5828, 0.4149], ["O", 0.7063, 0.004, 0.1588], ["O", 0.5038, 0.3676, 0.4869], ["O", 0.0631, 0.9962, 0.3493], ["O", 0.2705, 0.4641, 0.5665], ["O", 0.1014, 0.9748, 0.6017], ["O", 0.3453, 0.6682, 0.1096], ["O", 0.846, 0.3492, 0.5138], ["O", 0.6854, 0.2195, 0.4248], ["O", 0.2087, 0.4254, 0.1434], ["O", 0.9322, 0.2761, 0.306], ["Ti", 0.6114, 0.754, 0.6907], ["Ti", 0.922, 0.0216, 0.6477], ["O", 0.4271, 0.3916, 0.2559], ["O", 0.8607, 0.8328, 0.2593], ["O", 0.2538, 0.7817, 0.4885], ["O", 0.3006, 0.911, 0.1837], ["Ti", 0.7112, 0.1383, 0.047], ["O", 0.0052, 0.1502, 0.7308], ["Ti", 0.4042, 0.7295, 0.4673], ["Ti", 0.8216, 0.875, 0.1106], ["Ti", 0.4363, 0.9916, 0.7799], ["Sr", 0.1173, 0.6256, 0.5535], ["O", 0.5867, 0.9231, 0.7307], ["O", 0.3643, 0.5997, 0.8667], ["O", 0.3314, 0.009, 0.6609], ["O", 0.7461, 0.0037, 0.943], ["Sr", 0.4252, 0.1537, 0.5261], ["O", 0.1421, 0.1285, 0.0658], ["O", 0.8173, 0.0558, 0.3456], ["Ti", 0.3941, 0.955, 0.3032], ["Ti", 0.2297, 0.7786, 0.1226], ["O", 0.0285, 0.8036, 0.4444]]}, "run_times": ["r²SCAN and HSE06 on the channel's crystal in our DFT code (8 atoms): 8 s on 16 vCPUs (Intel Xeon).", "melt and quench of the insulator on the channel with PET-MAD, 10 runs (278 atoms): 1,322 to 4,256 s each on 16 vCPUs (AMD EPYC).", "r²SCAN relaxation of the stack in our DFT code, 10 runs (374 atoms): 235 to 494 s each on 16 vCPUs (Intel Xeon).", "melt, quench and vibrations of the glass with PET-MAD, on its energy's gradient, 6 runs (98 atoms): 3,254 to 5,744 s each on 4 vCPUs (AMD EPYC).", "r²SCAN relaxation of the glass in our DFT code, 6 runs (98 atoms): 133 to 632 s each on 16 vCPUs (AMD EPYC, Intel Xeon).", "levels of the glass in our DFT code, once with HSE06 and twice with dielectric-dependent PBE0, 6 runs (98 atoms): 265 to 808 s each on 16 vCPUs (AMD EPYC, Intel Xeon)."]}